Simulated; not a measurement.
{"formula": "SrV2O6", "space_group": "P-31m", "property": "Seebeck coefficient against doping and temperature", "of": {"carriers": "electrons"}, "method": {"name": "Boltzmann equation at a constant relaxation time, on r²SCAN's bands with spin–orbit coupling", "program": "The DFT code and BoltzTraP2 26.3.1", "known_error": "In our only tests with gaps over 1 eV in r²SCAN, on three oxides and TiCoSb, whose gaps reach 2.2 eV, it fell short of all 14 measured coefficients, typically by a third."}, "notes": ["BoltzTraP2 interpolated the bands from 145 k-points that symmetry leaves distinct, and misses further points near the edges by about 3 meV.", "Each mass is that of one parabolic band with as many electrons and the same conductivity or Seebeck coefficient.", "While one sign of carrier conducts, the coefficient depends on how the relaxation time changes with energy, and not on its length. The second set of values has scattering in proportion to the density of states, which in doped crystals missed measurements by more, nearly always falling short, and sometimes had the wrong sign.", "Doping only moves the Fermi level in the static crystal's bands, which is crude at 10²¹ per cm³. Phonon drag and polarons are left out, and whether the crystal can be so doped or so heated isn't calculated.", "The remaining notes are on the crystal's structure and ground state.", "The gap in r²SCAN is typically 20 to 30% too narrow, by our tests."], "caution": "Some of these results are doubtful; see the notes after them.", "values": {"net_doping_per_cm3": [1e+18, 1e+19, 1e+20, 1e+21], "seebeck_coefficient_microvolt_per_K": {"300 K": [-703, -504, -306, -112], "600 K": [-763, -564, -366, -169], "900 K": [-794, -596, -398, -199]}, "seebeck_coefficient_with_scattering_by_density_of_states_microvolt_per_K": {"300 K": [-696, -498, -300, -106], "600 K": [-754, -556, -357, -160], "900 K": [-783, -584, -386, -186]}, "seebeck_coefficient_by_axis_microvolt_per_K": {"a": {"300 K": [-703, -504, -306, -112], "600 K": [-762, -564, -366, -169], "900 K": [-794, -596, -397, -199]}, "c": {"300 K": [-764, -565, -367, -166], "600 K": [-823, -626, -428, -224], "900 K": [-879, -686, -488, -291]}}, "conductivity_over_relaxation_time_1e18_per_ohm_m_s": {"300 K": [0.015, 0.15, 1.5, 15], "600 K": [0.015, 0.15, 1.5, 14], "900 K": [0.014, 0.14, 1.4, 13]}, "conductivity_over_relaxation_time_by_axis_1e18_per_ohm_m_s": {"a": {"300 K": [0.023, 0.23, 2.3, 23], "600 K": [0.022, 0.22, 2.2, 22], "900 K": [0.021, 0.21, 2.1, 20]}, "c": {"300 K": [3.1e-05, 0.00031, 0.0032, 0.044], "600 K": [4.9e-05, 0.00049, 0.005, 0.058], "900 K": [6.4e-05, 0.00064, 0.0065, 0.072]}}, "undoped_seebeck_coefficient_microvolt_per_K": {"900 K": -320}, "undoped_seebeck_coefficient_with_scattering_by_density_of_states_microvolt_per_K": {"900 K": -467}, "undoped_seebeck_coefficient_by_axis_microvolt_per_K": {"a": {"900 K": -621}, "c": {"900 K": 1277}}, "undoped_conductivity_over_relaxation_time_1e18_per_ohm_m_s": {"900 K": 0.00013}, "undoped_conductivity_over_relaxation_time_by_axis_1e18_per_ohm_m_s": {"a": {"900 K": 0.00017}, "c": {"900 K": 6.3e-05}}, "undoped_carriers_of_each_sign_per_cm3": {"900 K": 6100000000000000.0}, "fermi_level_above_the_conduction_band_bottom_eV": {"300 K": [-0.16, -0.1, -0.04, 0.05], "600 K": [-0.36, -0.24, -0.12, 0.03], "900 K": [-0.57, -0.39, -0.21, -0.01]}, "conductivity_mass_in_electron_masses": {"300 K": [1.8, 1.8, 1.8, 1.9], "600 K": [1.9, 1.9, 1.9, 2.0], "900 K": [2.0, 2.0, 2.0, 2.1]}, "seebeck_mass_in_electron_masses": {"300 K": [5.1, 5.1, 5.0, 4.2], "600 K": [4.0, 4.0, 4.0, 3.7], "900 K": [3.4, 3.4, 3.4, 3.2]}, "highest_power_factor_over_relaxation_time_1e10_W_per_m_K2_s": {"300 K": 22, "600 K": 41, "900 K": 53}, "doping_at_that_power_factor_per_cm3": {"300 K": 5e+20, "600 K": 1e+21, "900 K": 1e+21}, "seebeck_coefficient_at_that_power_factor_microvolt_per_K": {"300 K": -171, "600 K": -169, "900 K": -199}, "gap_of_these_bands_eV": 1.93}, "structure": {"cell": {"a": 4.973, "c": 5.33}, "sites": [["Sr", "1a", 0, 0, 0], ["V", "2d", "1/3", "2/3", 0.5], ["O", "6k", 0.3969, 0, 0.2993]], "relaxed_in": "r²SCAN", "starting_structure": "a calculated one from the Open Quantum Materials Database"}, "ground_state": {"method": "r²SCAN", "program": "dft", "energy_above_hull_meV_per_atom": 80, "magnetic_order": "none"}, "notes_on_the_results": {"notes": ["The bands have a gap of 1.93 eV, against a gap of 1.93 eV without spin–orbit coupling.", "Within 0.3 eV of their bottom, the conduction bands have minima at a point near k = (0.67, −0.33, 0.4) (2 valleys). Here k is in the reciprocal axes of the conventional cell. Valleys with a barrier of under 15 meV between them count as one.", "The undoped values hang on the gap, and the coefficient above all on the assumption that electrons and holes have the same relaxation time. At 900 K they hold only for a perfect crystal, since a real one's defects can outnumber so few carriers. At 900 K the coefficient can be tens of μV/K off, since the sums count no state over 18 kT from the Fermi level. At 300 and 600 K the gap is too wide for the sums to give them.", "The values without an axis are for grains of all orientations side by side. It can conduct under 5% as well along c as it does at best, so the coefficient there is of little use.", "The highest power factor is sought among the dopings of 10¹⁷ to 10²¹ per cm³ that give the coefficient the carriers' own sign, and leave the Fermi level within 0.5 eV of the gap. At 600 and 900 K it is still rising at one of those limits.", "The remaining notes are on the crystal's structure and ground state.", "The crystal lies 80 meV per atom above another structure of this formula, a measured one (COD 1540209) in space group Pnma."]}, "run_times": {"this_property": ["r²SCAN+SOC single point with band energies, 2 runs (9 atoms, 96 k-points): 9 s (bands at 55 k-points) and 27 s (bands at 126 k-points) on 16 vCPUs (Intel Xeon).", "BoltzTraP2, band interpolation and Boltzmann transport (9 atoms, 13 bands, 145 irreducible k-points): 9 s on 4 vCPUs (Intel Xeon).", "BoltzTraP2, band interpolation and search for valleys (9 atoms, 13 bands, 145 irreducible k-points): 3 s on 4 vCPUs (Intel Xeon).", "Together these used 10 vCPU-minutes."]}}